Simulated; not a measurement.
{"formula": "ZrB12", "space_group": "Fm-3m", "property": "vacancy", "of": {"defect": "B vacancy", "charge": 0}, "method": {"name": "r²SCAN supercell, relaxed in a fixed cell", "program": "dft", "known_error": "In 25 pure metals the vacancy's energy was 0.3 eV from the measured one on average and up to 1.1 eV off; no alloy or metallic compound was checked, and of magnetic compounds only two oxides, whose O vacancies were 0.3 and 0.9 eV too high."}, "notes": ["It is in a supercell of 104 atoms that repeats every 10.5 Å."], "caution": "Some of these results are doubtful; see the notes after them.", "values": {"formation_energy_with_its_atom_put_in_its_element_eV": 3.12, "the_same_with_no_atom_moved_eV": 3.65, "element_as": "α-rhombohedral B (space group R-3m)", "change_of_net_moment_muB": 0.0}, "structure": {"cell": {"a": 7.393}, "sites": [["Zr", "4a", 0, 0, 0], ["B", "48i", 0.5, 0.1696, 0.1696]], "relaxed_in": "r²SCAN", "starting_structure": "a measured one from the Crystallography Open Database"}, "ground_state": {"method": "r²SCAN", "program": "dft", "energy_above_hull_meV_per_atom": 17, "magnetic_order": "none"}, "notes_on_the_results": {"notes": ["Relaxing moves the nearest atoms: 5 B by between 0.17 Å inwards and 0.05 Å outwards.", "A learned potential (PET-OMat) gave DFT its first guess, and found no other low minimum by pushing the atoms around this vacancy.", "The crystal lies above a mixture that has elemental B, so B's chemical potential in it may be above the element's, which would raise the energy by as much."]}, "run_times": {"this_property": ["The learned potential PET-OMat, relaxations of a supercell with a vacancy (103 atoms, 1 defect position): 37 s on 16 vCPUs (Intel Xeon).", "r²SCAN relaxation in a fixed cell, 2 runs (3×3×3 k-mesh): 42 s (103 atoms, 8 steps) and 42 s (104 atoms, 6 steps) on 16 vCPUs (AMD EPYC).", "r²SCAN single point, 4 runs (103 atoms): from 24 s (3×3×3 k-mesh) to 1.9 min (6×6×6 k-mesh) on 16 vCPUs (AMD EPYC), summing to 3.8 min.", "r²SCAN single point, 2 runs (13 atoms): 6 s (6×6×6 k-mesh) and 8 s (12×12×12 k-mesh) on 4 vCPUs (AMD EPYC).", "Together these used 94 vCPU-minutes.", "Its runs, timed or not, include those on the perfect crystal, but not any shared ones behind its element's energy."]}}